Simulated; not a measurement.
{"formula": "Cs2C2O4", "space_group": "P2_1/c", "property": "point defect", "of": {"defect": "C vacancy", "site": ["C", "4e", 0.3343, 0.6085, 0.6671]}, "method": {"name": "r²SCAN supercell at one k-point, searched from several starting structures in PBEsol, corrected for its size, and set against HSE06's band edges", "program": "VASP 6.6.1, with our DFT code for the band edges and the permittivity, and pydefect 0.10.1 for the correction"}, "notes": ["The remaining notes are on the crystal's structure and ground state.", "The gap in r²SCAN is typically 20 to 30% too narrow, by our tests."], "caution": "Some of these results are doubtful; see the notes after them.", "structure": {"cell": {"a": 6.587, "b": 10.968, "c": 8.641, "beta": 97.28}, "sites": [["Cs", "4e", 0.2144, 0.2018, 0.0177], ["Cs", "4e", 0.2693, 0.5894, 0.1663], ["C", "4e", 0.1894, 0.5563, 0.7754], ["C", "4e", 0.3343, 0.6085, 0.6671], ["O", "4e", 0.046, 0.625, 0.8052], ["O", "4e", 0.2262, 0.0494, 0.3297], ["O", "4e", 0.2768, 0.6072, 0.5227], ["O", "4e", 0.5002, 0.152, 0.7657]], "relaxed_in": "r²SCAN", "starting_structure": "a measured one from the Crystallography Open Database"}, "values": {"host_band_gap_eV": 5.91, "stable_charges": [1, 0, -1, -2], "further_charges_may_be_stable": true, "transition_levels": [{"charges": "+1/0", "above_valence_band_eV": 1.04, "below_conduction_band_eV": 4.87}, {"charges": "0/-1", "above_valence_band_eV": 2.68, "below_conduction_band_eV": 3.24}, {"charges": "-1/-2", "above_valence_band_eV": 4.45, "below_conduction_band_eV": 1.46}], "formation_energy_with_fermi_level_at_valence_band_top_eV": {"+1": 2.02, "0": 3.06, "-1": 5.74, "-2": 10.19}, "formation_energy_with_fermi_level_in_mid_gap_eV": 2.78, "growth_for_these_energies": {"favours_the_defect": "most", "chemical_potentials_from_elements_at_0_K_eV": {"C": 0.0}, "in_equilibrium_with": ["the phases into which the crystal would decompose, in its place", "elemental C"]}, "unpaired_electrons": {"+1": 1, "0": 0, "-1": 1, "-2": 0}}, "ground_state": {"method": "r²SCAN", "program": "our DFT code", "energy_above_hull_meV_per_atom": 19, "magnetic_order": "none"}, "notes_on_the_results": {"notes": ["Charges from +2 to −2 were calculated, in a supercell of 64 atoms whose images lie 10.2 Å apart. There, at one mean-value k-point, away from Γ, VASP relaxed 17 defect structures with PBEsol, and then, with r²SCAN, the best at each charge that the defect held. A relaxation stops, often at its first step in the second functional, once it is predicted to gain under 4 meV more in the first or 8 meV in the second, and that gain is counted. One that runs out of steps may have up to 50 meV left. The size correction (after Kumagai and Oba) uses a static permittivity of 5.9 to 7.0 by axis. Of two sites it is on the one that is lowest at a charge of 0, by 0.00 eV in PBEsol. Its other charges were started only there, and on another site its levels may differ.", "Aligned by the mean electrostatic potential, HSE06's valence-band top lies 0.81 eV below r²SCAN's, and its conduction-band bottom 0.43 eV above r²SCAN's, whose gap is 4.67 eV with the supercell's settings. Unless it is said below, a deep level stays put while those edges move, so its depth changes by that edge's shift.", "At a charge of 0, one O atom nearby moves 1.6 Å, into the empty site, and then has 1 C at 1.38 Å and 1 O at 1.47 Å. At a charge of −1, with one unpaired electron and 94% of the atoms' spin on one O, one O atom nearby moves 1.0 Å, and then has 1 C at 1.30 Å, while 2 other O atoms move 0.5 Å. At a charge of +1, with one unpaired electron and 95% of the atoms' spin on two O, one O atom nearby moves 1.6 Å, into the empty site, and then has 1 O at 1.32 Å and 1 C at 1.56 Å. At a charge of −2, its 2 nearest O (at first 1.26 Å away) move by up to 0.1 Å outwards and 0.2 Å inwards, and its nearest C (at first 1.53 Å away) moves about 0.7 Å inwards, and 3 atoms have between them formed 2 C–O bonds of 1.43 Å.", "These energies put the crystal 19 meV per atom above its competing phases of other formulas, which is within the functional's error, so it is taken as level with them, which narrows the chemical potentials' range or fixes them.", "At a charge of 0 the defect can capture an electron from the conduction-band bottom, which frees 3.24 eV. Its luminescence isn't settled, since with the atoms held the charge of −1 didn't stay on the defect, so these numbers are only for information. The atoms then rearrange, by 12.1 amu^½ Å in mass-weighted distance, and give 3.18 eV to phonons, so the emission peaks at 0.06 eV. Of that relaxation, 0.13 eV is the correction for the cell's size, mostly for the ions' polarisation beyond it. The motion and its forces are only those within the cell. An atom moves by 1.5 Å or more, so that distance is too long if a like site lies nearer. By the forces that set off that motion, the phonons' mean energy is 24 meV, and so the Huang–Rhys factor is 135. That makes the band 0.64 eV wide at half its height in the cold, and 0.99 eV at 300 K. The two states' parabolas cross 0.00 eV up, which is the classical barrier to capture without light. Any error in HSE06's gap passes into these energies.", "A separate search, for the crystal's doping limits, found this defect lower, with a formation energy at the valence-band top of 9.85 eV at a charge of −2, though perhaps on another site. So a stable charge or a level may be missing or wrong here.", "With the Fermi level at the valence-band top, the formation energy is 3.44 eV at a charge of +2. By these runs that charge is never stable, and in a larger cell the defect may not keep it.", "O₂ is taken as no richer than at 1000 K and 1 bar, and all else is at 0 K. With the Fermi level less than 0.82 eV below the conduction-band bottom its energy is below zero, so it would form until it had pushed the Fermi level back.", "By this method, the last hole at a charge of +1 is bound hardly more deeply, if at all, than one that traps itself in the perfect crystal, which gains 1.31 eV with its self-interaction avoided. So it may belong or pass to the host, and that charge may not be stable. By this method, the last electron at a charge of −2 is bound hardly more deeply, if at all, than one that traps itself in the perfect crystal, which gains perhaps 1.65 eV with its self-interaction avoided. So it may belong or pass to the host, and that charge may not be stable. Only the nearest neighbours are listed, so longer bonds may be left out. HSE06 often makes so wide a gap too narrow, by a few tenths of an eV or, in the widest, by over 2 eV, so levels may lie further from one edge or both than is given, and one just inside the true gap may be missed. The edges' error also passes into the formation energies of charged states, and of those with a shallow or localised carrier.", "The remaining notes are on the crystal's structure and ground state.", "Only estimates put some other structures of this formula higher, so one may still be lower. They rest partly on a stored DFT result in our DFT code's r²SCAN+rVV10, shifted by a fit to the scale of our DFT code's r²SCAN, and partly on a structure that a learned potential relaxed, and DFT didn't."], "on_the_method": {"known_error": "This sort of defect wasn't checked systematically, but donors' levels deeper than 0.1 eV were 0.4 eV from measured ones on average, and anion vacancies' 0.6 eV; formation energies were 0.5 eV off for Schottky and Frenkel pairs, nearly all in halides, and a like calculation of neutral oxygen vacancies was 0.8 eV off."}}, "run_times": {"this_property": ["Our DFT code, r²SCAN single point (32 atoms, 20 k-points): 27 s on 4 vCPUs (AMD EPYC).", "Our DFT code, HSE06 single point with band energies (32 atoms, 12 k-points, bands at 2 k-points): 3.5 min on 16 vCPUs (AMD EPYC).", "Our DFT code, r²SCAN single point with band energies (32 atoms, 45 k-points, bands at 4 k-points): 11 s on 16 vCPUs (AMD EPYC).", "Our DFT code, r²SCAN DFPT Γ-point phonons, permittivity and Born charges with their ground state (32 atoms, 20 k-points, further k-points of its own for the field's response): 81 s on 16 vCPUs (AMD EPYC).", "pydefect, finite-size charge corrections, 18 runs: 2 to 4 s each on 4 vCPUs (AMD EPYC), summing to 45 s.", "Its runs, timed or not, include those on the perfect crystal, and any on an element, but not those behind its hull of competing phases."]}}